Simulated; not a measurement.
{"formula": "BaSrMgTeO6", "space_group": "F-43m", "property": "phonon spectrum", "method": {"name": "harmonic phonons by finite displacements in r²SCAN", "program": "The DFT code for the forces and phonopy 4.13 for the interpolation, with our own scripts for the force constants and sums", "known_error": "In our tests of r²SCAN on insulators without moments, the highest optical frequency at Γ, without any longitudinal shift, was typically 1.3% from the measured one (91 crystals) and the entropy at 298 K 1.2% (62), with nine in ten within about 6 and 4%, but one soft polar mode was 30% too low."}, "notes": ["The force constants are from frozen waves at 6 distinct wavevectors, on a superlattice that is at least 16 Å across.", "The LO–TO splitting is from Born charges and ε∞ found by perturbation theory with r²SCAN.", "The sums over the modes are given whether or not the crystal survives to each temperature, and leave out anharmonicity and thermal expansion.", "An instability between the calculated wavevectors could be missed, as could a weak one to a uniform strain.", "The Debye temperature is that of a Debye spectrum with the same mean frequency, and can lie far from the usual one, which rests on the sound waves.", "The dispersion's lines are in the reciprocal axes of the conventional cell, and run from Γ up to the wave that doubles the primitive cell. A point with * is interpolated, which is least sure for the lowest branches, and can make a real mode imaginary. At ζ = 0 the longitudinal modes have their shift for that direction.", "The values leave out spin–orbit coupling.", "The remaining notes are on the crystal's structure and ground state.", "The gap in r²SCAN is typically 20 to 30% too narrow, by our tests."], "structure": {"cell": {"a": 8.035}, "sites": [["Ba", "4a", 0, 0, 0], ["Sr", "4b", 0.5, 0.5, 0.5], ["Mg", "4c", 0.25, 0.25, 0.25], ["Te", "4d", 0.75, 0.75, 0.75], ["O", "24g", 0.5102, 0.25, 0.25]], "relaxed_in": "r²SCAN", "starting_structure": "a calculated one from the Materials Project"}, "values": {"has_imaginary_modes": false, "highest_frequency_cm-1": 758, "optical_frequencies_at_gamma_cm-1": [48, 48, 48, 109, 109, 109, 152, 152, 152, 286, 286, 286, 301, 301, 301, 379, 379, 379, 415, 415, 415, 570, 570, 659, 659, 659, 753], "frequencies_at_zone_boundary_cm-1": {"L": [85, 85, 99, 99, 112, 129, 130, 153, 153, 163, 163, 195, 268, 306, 306, 316, 321, 321, 373, 373, 399, 399, 440, 478, 620, 620, 628, 628, 745, 758], "X": [91, 91, 94, 99, 112, 112, 149, 149, 164, 188, 212, 212, 277, 281, 281, 313, 313, 315, 376, 376, 413, 413, 443, 491, 572, 661, 661, 671, 709, 739]}, "dispersion_cm-1": {"(ζ, 0, 0)": {"ζ = 0": [0, 0, 0, 48, 48, 48, 109, 109, 125, 152, 152, 179, 286, 286, 286, 301, 301, 354, 379, 379, 407, 415, 415, 472, 570, 570, 659, 659, 742, 753], "ζ = 1/2": [72, 72, 75, 107, 107, 112, 113, 143, 143, 154, 154, 197, 292, 292, 301, 302, 302, 309, 379, 379, 413, 413, 426, 480, 571, 615, 660, 660, 728, 752], "ζ = 1": [91, 91, 94, 99, 112, 112, 149, 149, 164, 188, 212, 212, 277, 281, 281, 313, 313, 315, 376, 376, 413, 413, 443, 491, 572, 661, 661, 671, 709, 739]}, "(ζ, ζ, 0)": {"ζ = 0": [0, 0, 0, 48, 48, 48, 109, 109, 125, 152, 152, 179, 286, 286, 286, 301, 301, 354, 379, 379, 407, 415, 415, 472, 570, 570, 659, 659, 742, 753], "ζ = 1/2": [81, 89, 101, 104, 117, 125, 131, 149, 158, 166, 168, 185, 280, 291, 301, 308, 313, 334, 371, 375, 402, 404, 442, 480, 600, 620, 628, 663, 739, 751], "ζ = 1": [91, 91, 94, 99, 112, 112, 149, 149, 164, 188, 212, 212, 277, 281, 281, 313, 313, 315, 376, 376, 413, 413, 443, 491, 572, 661, 661, 671, 709, 739]}, "(ζ, ζ, ζ)": {"ζ = 0": [0, 0, 0, 48, 48, 48, 109, 109, 125, 152, 152, 179, 286, 286, 286, 301, 301, 354, 379, 379, 407, 415, 415, 472, 570, 570, 659, 659, 742, 753], "ζ = 1/4*": [57, 57, 95, 105, 105, 105, 117, 119, 119, 156, 156, 175, 278, 298, 298, 308, 308, 337, 373, 373, 410, 410, 423, 476, 588, 588, 651, 651, 744, 756], "ζ = 1/2": [85, 85, 99, 99, 112, 129, 130, 153, 153, 163, 163, 195, 268, 306, 306, 316, 321, 321, 373, 373, 399, 399, 440, 478, 620, 620, 628, 628, 745, 758]}}, "density_of_states": {"bin_width_cm-1": 40, "percent_of_modes": [0, 2, 17, 11, 9, 1, 2, 15, 3, 8, 7, 3, 2, 0, 3, 4, 6, 0, 7]}, "mean_frequency_cm-1": 329, "mean_frequency_by_element_cm-1": {"Ba": 127, "Sr": 110, "Mg": 306, "Te": 268, "O": 413}, "debye_temperature_of_the_mean_frequency_K": 631, "widest_gap_cm-1": 79, "branch_groups": [{"branches": 12, "range_cm-1": [0, 212], "kinetic_energy_percent": {"O": 34, "Ba": 24, "Sr": 24, "Te": 16}}, {"branches": 6, "range_cm-1": [268, 354], "kinetic_energy_percent": {"O": 57, "Mg": 40}}, {"branches": 2, "range_cm-1": [367, 383], "kinetic_energy_percent": {"O": 72, "Te": 19}}, {"branches": 3, "range_cm-1": [397, 453], "kinetic_energy_percent": {"O": 85}}, {"branches": 1, "range_cm-1": [472, 491], "kinetic_energy_percent": {"O": 86}}, {"branches": 4, "range_cm-1": [570, 671], "kinetic_energy_percent": {"O": 94}}, {"branches": 2, "range_cm-1": [709, 758], "kinetic_energy_percent": {"O": 95}}], "zero_point_energy_meV_per_atom": 61.1, "vibrational_free_energy_meV_per_atom": {"50 K": 61, "100 K": 59, "200 K": 48, "298 K": 29, "600 K": -65, "1000 K": -247}, "vibrational_entropy_J_per_K_mol_atoms": {"50 K": 1.6, "100 K": 6.0, "200 K": 14.8, "298 K": 22.0, "600 K": 37.2, "1000 K": 49.4}, "isochoric_heat_capacity_J_per_K_mol_atoms": {"50 K": 3.8, "100 K": 9.2, "200 K": 16.1, "298 K": 19.7, "600 K": 23.3, "1000 K": 24.3}, "isochoric_specific_heat_at_298_K_J_per_g_K": 0.416, "mean_on_site_force_constant_N_per_m": {"Ba": 150, "Sr": 77, "Mg": 142, "Te": 774, "O": 198}, "rms_displacement_along_one_axis_at_298_K_Å": {"Ba": 0.067, "Sr": 0.093, "Mg": 0.071, "Te": 0.051, "O": 0.095}, "rms_displacement_along_one_axis_at_0_K_Å": {"Ba": 0.033, "Sr": 0.044, "Mg": 0.05, "Te": 0.027, "O": 0.06}}, "ground_state": {"method": "r²SCAN", "program": "dft", "energy_above_hull_meV_per_atom": 11, "magnetic_order": "none"}, "notes_on_the_results": {"notes": ["The optical frequencies at Γ are without the shift of the longitudinal modes, which takes none above the highest.", "The zone's boundary is listed only where a wave doubles the cell. The softest mode there has 32% of its kinetic energy on Ba, 29% on Sr, 20% on Te and 19% on O, and moves the atoms mostly across the wavevector."]}, "run_times": {"this_property": ["r²SCAN single point, 7 runs (10 atoms, 128 k-points): 8 to 21 s each on 4 vCPUs (AMD EPYC), summing to 1.8 min.", "r²SCAN single point, 31 runs: from 9 s (20 atoms, 64 k-points) to 26 s (40 atoms, 32 k-points) on 16 vCPUs (AMD EPYC), summing to 8.8 min.", "r²SCAN DFPT permittivity and Born charges with their ground state (10 atoms, 4×4×4 k-mesh, further k-points of its own for the field's response): 18 s on 4 vCPUs (AMD EPYC).", "phonopy, phonon spectrum and thermal properties from given force constants (10 atoms): 4 s on 4 vCPUs (Intel Xeon).", "phonopy, phonon density of states from given force constants (10 atoms): 2 s on 4 vCPUs (Intel Xeon).", "phonopy, phonon dispersion from given force constants (10 atoms): 2 s on 4 vCPUs (Intel Xeon).", "Together these used 2.5 vCPU-hours."]}}